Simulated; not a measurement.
{"formula": "Li2Sc2NiPdPb2", "space_group": "P-4m2", "property": "band gap", "method": {"name": "HSE06, without phonons or spin–orbit coupling, but for the values that name the coupling", "program": "dft", "known_error": "In our tests on eight compounds of Cr, Fe, Co or Ni without moments, HSE06's gap was always wider than the measured one, by 0.5 to 2.3 eV, about as much as it lay above plain r²SCAN's."}, "notes": ["HSE06's band edges were sought on its k-mesh, at points where the ground state's bands lie at or near their edges, and where its own levels pointed to a narrower gap. So a place that symmetry doesn't fix is usually taken from those bands, and is only rough.", "The change that spin–orbit coupling makes to the gap is from HSE06 made self-consistent with it.", "Coordinates of k are in the reciprocal axes of the conventional cell."], "values": {"band_gap_eV": 0.33, "gap_type": "indirect", "valence_top_at": "near k = (0.19, 0, 0)", "conduction_bottom_at": "M", "least_direct_gap_eV": 0.56, "least_direct_gap_at": "Γ", "band_gap_with_spin_orbit_eV": 0.33, "least_direct_gap_with_spin_orbit_eV": 0.55}, "structure": {"cell": {"a": 4.576, "c": 6.527}, "sites": [["Li", "1a", 0, 0, 0], ["Li", "1c", 0.5, 0.5, 0.5], ["Sc", "2g", 0, 0.5, 0.2436], ["Ni", "1b", 0.5, 0.5, 0], ["Pd", "1d", 0, 0, 0.5], ["Pb", "2g", 0, 0.5, 0.7599]], "relaxed_in": "r²SCAN", "starting_structure": "a calculated one from the Open Quantum Materials Database"}, "ground_state": {"method": "r²SCAN", "program": "dft", "energy_above_hull_meV_per_atom": 3, "band_gap_eV": 0.26, "band_gap_with_spin_orbit_eV": 0.26, "magnetic_order": "none"}, "notes_on_the_results": {"notes": ["The coupling changes the ground state's gap by at most a third, and on average narrows its direct gaps by under a third of the least one, so the bands are taken not to be inverted by it."]}, "run_times": {"this_property": ["HSE06 single point with band energies, 2 runs (8 atoms, 108 k-points): 26 s (bands at 4 k-points) and 28 s (bands at 3 k-points) on 16 vCPUs (Intel Xeon).", "HSE06+SOC single point with band energies, 2 runs (8 atoms, 108 k-points, bands at 3 k-points): 3.3 min each on 16 vCPUs (Intel Xeon).", "Together these used 2.0 vCPU-hours."]}}